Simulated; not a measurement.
{"formula": "Ba7Sr6", "space_group": "Cm", "property": "magnetic ground state among collinear orders", "method": {"name": "r²SCAN", "program": "dft", "known_error": "On metals with no moment on V to Ni or in an f shell in our tests, it told rightly whether a magnet has a net moment or is an antiferromagnet in 4 of 7, gave moments to 7 of 18 that have no magnetic order, and made weak magnets' moments several times too large. Its competing phases and elements may have used any of our builds. Put on one zero, their energies agreed within 0.13 meV per atom in nine of ten, but about one magnetic run in fifty ended in another state."}, "notes": ["The moments are spins alone, and a site's is that within a sphere whose radius is about 0.4 of its atom's shortest bond.", "A label such as Ba2 counts that element's sites, in the structure's order.", "The polarisation is averaged over about 0.1 eV."], "caution": "Some of these results are doubtful; see the notes after them.", "structure": {"cell": {"a": 13.976, "b": 8.191, "c": 15.051, "beta": 106.66}, "sites": [["Ba", "2a", 0, 0, 0], ["Ba", "2a", 0.0512, 0, 0.7472], ["Ba", "2a", 0.1687, 0, 0.515], ["Ba", "4b", 0.2454, 0.253, 0.9719], ["Ba", "4b", 0.4126, 0.2479, 0.5085], ["Sr", "2a", 0.2525, 0, 0.2459], ["Sr", "2a", 0.4317, 0, 0.8013], ["Sr", "2a", 0.5384, 0, 0.1054], ["Sr", "2a", 0.6232, 0, 0.3833], ["Sr", "2a", 0.7146, 0, 0.6858], ["Sr", "2a", 0.9093, 0, 0.2466]], "relaxed_in": "r²SCAN", "starting_structure": "a calculated one from the Alexandria database"}, "values": {"magnetic_order": "ferrimagnetic", "kind_of_order_is_decided_in_this_method": false, "net_moment_μB_per_formula_unit": 0.06, "magnetisation_T": 0.001, "site_moments_μB": {"Ba2": 0.03, "Ba1": -0.07, "Ba3": 0.08, "Sr1": -0.04, "Sr2": -0.11, "Sr5": 0.1}, "spin_polarisation_at_fermi_level_percent": 5, "list_of_orders": [{"order": "the ground state's order (spins opposed in all of the Ba–Ba pairs at 7.49 Å)", "energy_meV_per_magnetic_atom": -7.1}, {"order": "parallel spins", "energy_meV_per_magnetic_atom": 0}, {"order": "parallel spins with another filling of the orbitals", "energy_meV_per_magnetic_atom": 13.6}, {"order": "no moments", "energy_meV_per_magnetic_atom": 93}]}, "ground_state": {"method": "r²SCAN", "program": "dft", "energy_above_hull_meV_per_atom": 92}, "notes_on_the_results": {"notes": ["By their coarse meshes of k-points, the list's energies can be several meV off.", "The crystal's relaxation began in space group R-3m with 13 atoms in the primitive cell, and didn't keep that symmetry.", "The magnetic order is undecided, since the lowest states are too close to rank with confidence. The values are for one of them. Spins are opposed in all of the Sr2–Sr5 pairs at 4.75 Å and in none of the Ba3–Sr5 pairs at 4.78 Å. DFT often gives a metal weak moments that the real one lacks, so this one's may not be real.", "No state is clearly lower than this one, of those found from 13 collinear starts. The list's distances and energies, per magnetic atom, are from rougher runs with fewer k-points, on the structure relaxed from parallel spins. With the two compared states relaxed and with the full k-points, none of them lies lower. The list leaves out further states, from +19.9 up. One rougher run, whose opposed spins are slight within the atomic spheres, ended 3.5 meV per magnetic atom below parallel spins, and isn't counted among the other states. The atoms that count as magnetic here are 2/7 of the Ba and 1/3 of the Sr."]}}